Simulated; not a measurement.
{"fragment": "CHC", "formula": "C2H", "covered_by": "I*, 4 in the cell, or 3.9 a nm²", "face": "Ir(111)", "about": "Part of a network of reactions for the thermal atomic layer deposition of Ir on itself. The slab was cut from the crystal at rev-vdW-DF2's lattice (a = 3.859 Å), and is 11.1 Å thick, with its lowest 67% of atoms held. In rev-vdW-DF2's tests of this slab with Cl, CO and an adatom, a finer k-mesh than the energies' moved an energy of adsorption by up to 0.02 eV (1.0%), a wider cell (where the site was the same) by 0.05 eV (2.3%), and more held layers by 0.06 eV (2.9%), where the percentages are of those energies' mean size.", "method": "Plane-wave PAW DFT in our DFT code. rev-vdW-DF2 made the structures and vibrations, from starts that learned potentials proposed, and r²SCAN+rVV10, optB88-vdW and RPBE are single points on those structures. optB88-vdW is close kin to rev-vdW-DF2, so their agreement shows little. RPBE has no dispersion, so it binds large fragments too weakly, to the slab and to each other. A star marks what is adsorbed. Energies are electronic, with no zero-point energy unless they say so. PET-MAD ran with D3 dispersion. The slab is Ir96, with its lowest 64 atoms held, in a cell of 1.03 nm² by 27.5 Å, with a dipole correction. Its k-mesh is 2×2 shifted for structures and 3×3 shifted for energies, which are extrapolated from a Gaussian smearing of 0.2 eV. Each energy had a search for lower electronic states. rev-vdW-DF2's also tested for a magnet, and the other methods have spin only where it found one. In a bond or a structure the slab's atoms are marked (s) and the layer's (l), and z is from the slab's highest atom under the layer alone. Atoms count as bonded within 1.22 times the sum of their covalent radii plus 0.1 Å, and hollows of different stacking aren't told apart. Wavenumbers are with the slab held still, so by the reduced mass the stretch of a bond to one of its atoms is too low, by up to about half where that atom is much the lighter. The layer is held still too, so the stretch of a heavy atom's bond to one of its light atoms can be several times too low. The layer's copies are spectators, and whatever the equation names is added to them. Every structure has that same count, which stay whole on the slab but are arranged anew, and its energy is taken against the layer alone, as its own search arranged it, which needn't be the lowest way. What is added can squeeze the spectators into the rest of a small cell, which can cost more than on a wide face at this coverage. Only a metal atom that is added, bare or in a complex, may bond to spectators, and not if one of its ligands is their like. Any other bond to one counts as another species, and so as another step. Whether such a layer would form, or last at a process's temperature, isn't tested here.", "the_layer_alone_in_rev-vdW-DF2": {"copies_by_their_bonds": {"I to 3 Ir": 4}}, "known_errors": ["Against 9 binding energies of H, O and small molecules on Ru, Rh and Ir, derived from measurements, the mean absolute error was 0.33 eV (29% of the mean size) in rev-vdW-DF2, 0.49 (43%) in r²SCAN+rVV10, 0.33 (29%) in optB88-vdW and 0.29 (25%) in RPBE. In rev-vdW-DF2, all of them were too strong. RPBE's error is mostly that of NH₃ and two alkanes, which it binds too weakly or not at all. In rev-vdW-DF2, 7 differences between them of over 0.2 eV (0.61 on average) were 25% off, and 100% had the right sign. So rev-vdW-DF2 missed our pass mark (0.2 eV and 25%, with differences under 50% off and 85% right in sign). Trends between faces are barely tested. No measured case had a halogen, a precursor or a large ligand, or was on Mo or a compound.", "That check is of clean faces. Among spectators only two values were checked, water's binding among O on Ru and CO's barrier to burning among O on Rh (with 0.44 of a layer, against the measured 0.5), and the mean absolute error was 0.18 eV (20% of the mean size) in rev-vdW-DF2, 0.33 (37%) in r²SCAN+rVV10, 0.18 (21%) in optB88-vdW and 0.27 (30%) in RPBE. These are too few for a pass.", "A lower arrangement may exist. A fragment that is no step's reactant has seldom had such a start.", "Of 161 random states and tops on covered faces, a search twice as long from another seed found one lower by over 0.1 eV for 29 (18%), by 1.12 eV at most, and only a higher one for 25. It found one for 1 of the 2 that had none.", "In 14 random cases with no spin in the narrower cells, VASP's r²SCAN+rVV10 gave the saddles' heights over their two ends within 0.008 eV of this program's on average (1.0% of their mean size), and 0.04 eV at worst."], "search": "The learned potential PET-MAD relaxed 56 starts, and then 32 changes to the lowest. Another learned potential relaxed the lowest again. DFT relaxed 5 of the proposed structures.", "reaction": "2 CH4(g) → CHC* + 3.5 H2(g)", "its_energy_eV": {"covered": {"rev-vdW-DF2": 3.09, "r²SCAN+rVV10": 3.27, "optB88-vdW": 3.17, "RPBE": 3.89, "range": "0.80 eV, 24% of their mean size (0.18 eV without RPBE)", "signs": "agree"}, "clean": {"rev-vdW-DF2": 2.51, "r²SCAN+rVV10": 2.61, "optB88-vdW": 2.62, "RPBE": 3.21}}, "rise_from_the_clean_face_eV": {"rev-vdW-DF2": 0.59, "r²SCAN+rVV10": 0.66, "optB88-vdW": 0.55, "RPBE": 0.68, "range": "0.13 eV, 21% of their mean size (0.11 eV without RPBE)", "signs": "agree"}, "in_rev-vdW-DF2": {"bonded": "C to 3 Ir; C to 2 Ir", "bonded_on_the_clean_face": "C to 3 Ir; C to 2 Ir", "bonds_to_the_slab_Å": {"C1–Ir(s)": [1.9, 2.16, 2.25], "C2–Ir(s)": [2.15, 2.15]}, "own_bonds_Å": {"C1–C2": 1.37, "C2–H3": 1.09}, "bader_charge_e": -0.48, "bader_charges_e": {"C1": -0.35, "C2": -0.24, "H3": 0.12}, "work_function_eV": {"the_layer_alone": 4.31, "with_it": 4.4}, "wavenumbers_cm-1": "211 237 307 430 546 717 889 1369 3129", "to_the_nearest_spectators_Å": ["C1–I(l) 3.63", "C1–I(l) 4.56", "C2–I(l) 4.57"], "structure_Å": "C1 0.00 0.00 1.39; C2 0.06 -1.33 1.70; H3 0.08 -1.92 2.61; Ir(s) -1.33 -1.09 0.08; Ir(s) 0.08 1.36 0.07; Ir(s) 1.43 -1.12 0.05; I(l) 3.49 0.08 2.40; I(l) -3.93 2.13 2.27; I(l) -2.60 -5.00 2.26"}, "run_times": ["a search for a fragment's layers with the learned potential PET-MAD (106 atoms): 1,643 s on 16 vCPUs (AMD EPYC).", "anneals by molecular dynamics, and relaxations with a learned potential, and not DFT (100 atoms): 88 s on one shared H100.", "relaxations with a learned potential, and not DFT, 2 runs (100 to 103 atoms): 1 s each on one shared H100.", "rev-vdW-DF2 relaxation of a slab in our DFT code, 9 runs (100 to 103 atoms): 98 to 403 s each on 16 vCPUs (AMD EPYC, Intel Xeon).", "rev-vdW-DF2 single point on a slab in our DFT code, with a search for lower electronic states, 3 runs (100 to 103 atoms): 185 to 641 s each on 16 vCPUs (AMD EPYC, Intel Xeon).", "a search for a fragment's poses with the learned potential PET-MAD (99 atoms): 126 s on 16 vCPUs (AMD EPYC).", "a search for a fragment's poses among spectators with the learned potential PET-MAD (103 atoms): 343 s on 16 vCPUs (Intel Xeon).", "r²SCAN+rVV10 single point on a slab in our DFT code, with a search for lower electronic states, 2 runs (100 to 103 atoms): 266 to 316 s each on 16 vCPUs (AMD EPYC).", "optB88-vdW single point on a slab in our DFT code, with a search for lower electronic states, 2 runs (100 to 103 atoms): 84 to 110 s each on 16 vCPUs (AMD EPYC).", "RPBE single point on a slab in our DFT code, with a search for lower electronic states, 2 runs (100 to 103 atoms): 77 to 181 s each on 16 vCPUs (AMD EPYC, Intel Xeon).", "rev-vdW-DF2 force constants of an adsorbate by finite differences in our DFT code (103 atoms): 416 s on 16 vCPUs (AMD EPYC)."]}